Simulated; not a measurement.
{"step": "PtF6* → PtF5* + F*", "covered_by": "Pt*, 28 in the cell, or 17.7 a nm²", "face": "PtSi(011)", "about": "Part of a network of reactions for the thermal atomic layer deposition of PtSi on itself. The slab was cut from the crystal at rev-vdW-DF2's lattice (a = 5.657, b = 3.626, c = 5.967 Å), and is 8.2 Å thick, with its lowest 50% of atoms held and Si outermost. In rev-vdW-DF2 it had the lowest surface energy of 37 endings of 9 low-index faces that aren't polar, each in its smallest cell, at chemical potentials midway between those of the film's equilibria with its two neighbouring solids. In rev-vdW-DF2's tests of this slab with Cl, CO and an adatom, a finer k-mesh than the energies' moved an energy of adsorption by up to 0.02 eV (1.4%), and more held layers by 0.11 eV (9.7%), where the percentages are of those energies' mean size.", "method": "Plane-wave PAW DFT in our DFT code. rev-vdW-DF2 made the structures and vibrations, from starts that learned potentials proposed, and r²SCAN+rVV10, optB88-vdW and RPBE are single points on those structures. optB88-vdW is close kin to rev-vdW-DF2, so their agreement shows little. RPBE has no dispersion, so it binds large fragments too weakly, to the slab and to each other. A star marks what is adsorbed. Energies are electronic, with no zero-point energy unless they say so. PET-MAD ran with D3 dispersion. The slab is Pt48Si48, with its lowest 48 atoms held, in a cell of 1.58 nm² by 27.5 Å, with a dipole correction. Its k-mesh is 2×2 shifted for structures and 2×2 shifted for energies, which are extrapolated from a Gaussian smearing of 0.2 eV. Each energy had a search for lower electronic states. rev-vdW-DF2's also tested for a magnet, and the other methods have spin only where it found one. In a bond or a structure the slab's atoms are marked (s) and the layer's (l), and z is from the slab's highest atom under the layer alone. Atoms count as bonded within 1.22 times the sum of their covalent radii plus 0.1 Å, and hollows of different stacking aren't told apart. Wavenumbers are with the slab held still, so by the reduced mass the stretch of a bond to one of its atoms is too low, by up to about half where that atom is much the lighter. The layer is held still too, so the stretch of a heavy atom's bond to one of its light atoms can be several times too low. The layer serves as the surface. Its atoms stay near their places in the lowest arrangement found in which all touch the slab, and none of the slab's moves by over about 1.8 Å. Each energy is taken against that layer alone. Whatever the equation names is added to the whole layer. Whether such a layer would form, or last at a process's temperature, isn't tested here. Each reactant and product is at its lowest found, in a cell of its own with the whole layer. But PtF6* was sought by landing the free molecule, so a lower form may lie behind a barrier. A path may pass through such a form, and the values still count from the given one.", "the_layer_alone_in_rev-vdW-DF2": {"copies_by_their_bonds": {"Pt to 1 Si": 14, "Pt to 1 Pt and 2 Si": 4, "Pt to 2 Pt and 1 Si": 4, "Pt to 1 Pt and 1 Si": 4, "Pt to 3 Pt and 2 Si": 2}, "contacts_of_bonding_length_between_copies": {"Pt–Pt": 84}, "it_rebuilds_the_face": "It moves atoms of the slab by up to about 1.1 Å."}, "search": "The learned potential PET-MAD began 18 scans and 40 guesses with the bonds half made, and refined the lowest. DFT tried 2 of its lowest paths, and a lower one may exist. Moves between sites are taken to be faster than the step.", "known_errors": ["Against 15 barriers of small molecules on Ru, Rh, Ir and NiAl, derived from measurements (three are those of functionals that match molecular beams, one of them RPBE), the mean absolute error was 0.41 eV (46% of the mean size) in rev-vdW-DF2, 0.50 (55%) in r²SCAN+rVV10, 0.35 (39%) in optB88-vdW and 0.16 (18%) in RPBE. On average rev-vdW-DF2 put the 7 from the gas 0.56 eV (77%) too low, the 5 splittings on the surface 0.29 eV (31%) too low and the 3 recombinations 0.28 eV (22%) too high. In rev-vdW-DF2, 29 differences between them of over 0.2 eV (0.87 on average) were 58% off, and 86% had the right sign. So rev-vdW-DF2 missed our pass mark (0.2 eV and 25%, with differences under 50% off and 85% right in sign). RPBE met it. Trends between faces are barely tested. No measured case had a halogen, a precursor or a large ligand, or was on Mo or a silicide.", "In all 26 whole reactions that were checked against tabulated enthalpies (of metal halides, carbonyls and RuO₄), all four methods put the way from the gaseous precursor to the film too far uphill, by a mean 1.6 to 1.9 eV a molecule (47% to 57% of the mean size). Their spread doesn't show this error, and how it's shared among the steps is unknown.", "That check is of clean faces. Among spectators only two values were checked, water's binding among O on Ru and CO's barrier to burning among O on Rh (with 0.44 of a layer, against the measured 0.5), and the mean absolute error was 0.18 eV (20% of the mean size) in rev-vdW-DF2, 0.33 (37%) in r²SCAN+rVV10, 0.18 (21%) in optB88-vdW and 0.27 (30%) in RPBE. These are too few for a pass.", "A lower arrangement may exist. A fragment that is no step's reactant has seldom had such a start.", "Of 161 random states and tops on covered faces, a search twice as long from another seed found one lower by over 0.1 eV for 29 (18%), by 1.12 eV at most, and only a higher one for 25. It found one for 1 of the 2 that had none.", "In 14 random cases with no spin in the narrower cells, VASP's r²SCAN+rVV10 gave the saddles' heights over their two ends within 0.008 eV of this program's on average (1.0% of their mean size), and 0.04 eV at worst."], "outcome": "The top is a saddle that was converged on DFT's forces, with a negative curvature along its mode. DFT relaxations from its two sides gave the structures before and after it. Those could stop at 0.05 eV/Å, so either may be a shelf and no true minimum.", "top_above_the_reactants_eV": {"covered": {"rev-vdW-DF2": 0.83, "r²SCAN+rVV10": 0.91, "optB88-vdW": 0.8, "RPBE": 1.0, "range": "0.20 eV, 23% of their mean size (0.11 eV without RPBE)"}, "clean": {"rev-vdW-DF2": 0.02, "r²SCAN+rVV10": 0.06, "optB88-vdW": 0.01, "RPBE": -0.01}}, "top_above_the_free_molecule_eV": {"covered": {"rev-vdW-DF2": -2.89, "r²SCAN+rVV10": -3.53, "optB88-vdW": -3.24, "RPBE": -1.7, "range": "1.83 eV, 64% of their mean size (0.64 eV without RPBE)", "signs": "agree"}, "clean": {"rev-vdW-DF2": -6.39, "r²SCAN+rVV10": -7.18, "optB88-vdW": -6.61, "RPBE": -5.54}}, "rise_of_the_top_from_the_clean_face_eV": {"rev-vdW-DF2": 3.5, "r²SCAN+rVV10": 3.65, "optB88-vdW": 3.37, "RPBE": 3.84, "range": "0.47 eV, 13% of their mean size (0.28 eV without RPBE)", "signs": "agree"}, "rates": {"about": "By transition-state theory, at kT/h over the highest in free energy of the top and the two sides, with no tunnelling, diffusion or count of equivalent paths. Where two fragments meet, a constant is per site, and is to be multiplied by both coverages. The adsorbate's atoms vibrate harmonically on a rigid slab, with imaginary modes and those under 50 cm⁻¹ raised to that, which understates the entropy of what is loosely bound. They leave out the layer's own vibrations and the entropy of its arrangements. The products apart have no energy here, so no rise to them is counted.", "°C": [200, 300, 400], "forward": {"rev-vdW-DF2_zero_point_change_to_the_top_eV": -0.02, "rev-vdW-DF2_prefactor_over_the_top_at_300_°C_per_s": "2.8e+12", "log10_rate_constant_per_s": {"rev-vdW-DF2": [3.9, 5.4, 6.5], "r²SCAN+rVV10": [2.9, 4.6, 5.8], "optB88-vdW": [4.1, 5.6, 6.6], "RPBE": [2.0, 3.9, 5.2], "range": [2.1, 1.7, 1.4], "range_without_RPBE": [1.2, 1.0, 0.8]}}, "from_the_gas": {"about": "Of an ideal gas that is trapped at every collision, and then either leaves or takes this step, on 15 sites a nm².", "collisions_per_site_and_s_at_10_Pa": [4600.0, 4200.0, 3900.0], "log10_chance_per_collision": {"rev-vdW-DF2": [0.0, 0.0, 0.0], "r²SCAN+rVV10": [0.0, 0.0, 0.0], "optB88-vdW": [0.0, 0.0, 0.0], "RPBE": [0.0, 0.0, 0.0], "range": [0.0, 0.0, 0.0], "range_without_RPBE": [0.0, 0.0, 0.0]}}}, "in_rev-vdW-DF2": {"apart": {"PtF6*": "F to 1 Pt (×3)"}, "along_the_path": {"before": {"eV_against_the_top_on_the_structures_mesh": -0.82, "parting_Pt1–F3_Å": 2.0, "bonded": "F to 1 Pt (×3)"}, "top": {"eV_against_the_top_on_the_structures_mesh": 0.0, "parting_Pt1–F3_Å": 2.39, "bonded": "Pt to 1 Pt; F to 1 Pt (×3)"}, "after": {"eV_against_the_top_on_the_structures_mesh": -0.82, "parting_Pt1–F3_Å": 3.37, "bonded": "Pt to 1 Pt; F to 2 Pt; F to 1 Pt (×2)"}}, "at_the_top": {"bonds_to_the_slab_Å": {"Pt1–Pt(l)": [2.94], "F3–Pt(l)": [2.12], "F4–Pt(l)": [2.33], "F7–Pt(l)": [2.27]}, "own_bonds_Å": {"Pt1–F2": 1.9, "Pt1–F4": 2.01, "Pt1–F5": 1.96, "Pt1–F6": 1.91, "Pt1–F7": 2.03}, "bader_charge_e": -1.43, "bader_charges_e": {"Pt1": 1.78, "F2": -0.45, "F3": -0.57, "F4": -0.56, "F5": -0.54, "F6": -0.49, "F7": -0.59}, "work_function_eV": {"the_layer_alone": 5.58, "with_it": 6.89}, "wavenumbers_cm-1": "172i 27 45 72 95 104 154 168 179 202 211 225 234 274 284 347 446 456 516 593 609", "structure_Å": "Pt1 0.00 0.00 4.16; F2 -0.83 -1.14 5.43; F3 0.70 1.99 3.03; F4 1.54 -1.29 4.26; F5 -1.57 1.15 4.03; F6 0.83 1.10 5.48; F7 -0.90 -1.31 2.90; Pt(l) 1.91 0.59 2.01; Pt(l) 2.42 -2.06 2.24; Pt(l) -1.95 -0.72 0.97"}}, "notes": ["PtF6* is taken as it lands from the gas, with no full bond from its Pt to the slab. A form with one may be much lower, and may be the one in which it lands on another face."], "doubts": ["Some of these results are doubtful; see the notes after them."], "notes_on_the_results": {"doubts": ["In rev-vdW-DF2 1 of 4 starts of PtF6* on the clean face didn't stay as they were. The lowest of those became Pt* + 6 F*, 9.68 eV below the given state, which may be short-lived.", "On PET-MAD 42 of 112 starts of PtF6* on the clean face broke up, so it may split as it lands. Its state is only the lowest that stayed whole."]}, "run_times": ["a search for a fragment's layers with the learned potential PET-MAD (128 atoms): 9,086 s on 16 vCPUs (AMD EPYC).", "anneals by molecular dynamics, and relaxations with a learned potential, and not DFT (124 atoms): 121 s on one shared H100.", "relaxations with a learned potential, and not DFT (124 atoms): 1 s on one shared H100.", "rev-vdW-DF2 relaxation of a slab in our DFT code, 5 runs (124 atoms): 183 to 484 s each on 16 vCPUs (AMD EPYC).", "rev-vdW-DF2 single point on a slab in our DFT code, with a search for lower electronic states, 4 runs (124 to 131 atoms): 82 to 1,051 s each on 16 vCPUs (AMD EPYC, Intel Xeon).", "a search for a fragment's poses with the learned potential PET-MAD (131 atoms): 1,723 s on 16 vCPUs (Intel Xeon).", "a search for a step's saddles with the learned potential PET-MAD (131 atoms): 2,033 s on 16 vCPUs (Intel Xeon).", "rev-vdW-DF2 search for a saddle and its ends in our DFT code, with the learned potential PET-MAD choosing the steps (131 atoms): 1,626 s on 16 vCPUs (AMD EPYC).", "r²SCAN+rVV10 single point on a slab in our DFT code, with a search for lower electronic states, 2 runs (124 to 131 atoms): 572 to 641 s each on 16 vCPUs (Intel Xeon).", "optB88-vdW single point on a slab in our DFT code, with a search for lower electronic states, 2 runs (124 to 131 atoms): 150 to 273 s each on 16 vCPUs (Intel Xeon).", "RPBE single point on a slab in our DFT code, with a search for lower electronic states, 2 runs (124 to 131 atoms): 64 to 66 s each on 16 vCPUs (AMD EPYC, Intel Xeon).", "rev-vdW-DF2 force constants of an adsorbate by finite differences in our DFT code, 2 runs (131 atoms): 590 to 792 s each on 16 vCPUs (AMD EPYC)."]}